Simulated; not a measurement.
{"material": "amorphous Ge₅₆Ga₄₄ oxide", "family": "optical oxide films and glasses", "design": {"base": "Ge", "second": "Ga", "second_percent": 44, "third": null, "third_percent": 0, "fourth": null, "fourth_percent": 0}, "nominal_atomic_percent": {"Ga": 15.83, "Ge": 20.14, "O": 64.03}, "method": "One cell of this glass, which learned potentials quenched from the melt and DFT then relaxed. One cell's values scatter about the glass's. Springs kept the hot anions from pairing. So fast a quench leaves more disorder than a real glass has, and the composition may really crystallise or unmix. VASP then calculated the cells in r²SCAN+rVV10 at one k-point, without spin. A cell counts as relaxed if no force is over 0.15 eV/Å. A learned potential proposes how the ions follow a strain or a field, and directions in which it slides are pinned. That can leave one cell's modulus a fifth too high. The moduli are Voigt's averages, an upper bound. Neighbours are counted within 1.32 times the cation's usual distance to its three nearest anions, and their means are over the cations. The mean bond length averages each kind of bond's median. The formation energy is from the elements' crystals and molecules, whose runs had their own cutoff and k-meshes, with no correction. The electrons' responses are plain r²SCAN's. The spectrum is of independent electrons on a finer mesh, with the empty bands raised by HSE06's shift. Tauc's line is fitted where α is 30,000 to 200,000 per cm, and no gap is given where it ends well below the cells' lowest transitions. The index is at 633 nm, from ε∞ in a finite field, with that spectrum's dispersion.", "check_against_measurements": {"summary": "Against measurements on dense films and bulk glasses of oxides and oxynitrides, this method's mean error, and its root-mean-square error in a change, were: density 1% low and 5% (45 cases); Young's modulus 18% low and 21% (29 cases); index 1% high and 3% (34 cases); dielectric constant κ 3% low and 37% (76 cases); Tauc gap 13% low and 23% (31 cases, and 1 with no value). Over amorphous materials of all sorts, they were 1% high and 2% for 50 bond lengths, and 1% high and 13% for 53 coordination numbers. No formation energy or thermal conductivity was compared.", "properties": {"density": {"bar": "met", "least_change_taken_as_resolved": "12%"}, "Young's modulus": {"bar": "missed, with an error in a change of 21% (23% among films), against a bar of 11% and 64% for predicting no change", "least_change_taken_as_resolved": "26%"}, "refractive index": {"bar": "missed, with an error in a change of 4.1% among films, against a bar of 3.5% and 19% for predicting no change", "least_change_taken_as_resolved": "7%"}, "dielectric constant κ": {"bar": "missed, with an error in a change of 37% (45% among films), against a bar of 15% and 90% for predicting no change", "least_change_taken_as_resolved": "57%"}, "Tauc gap": {"bar": "missed, with an error in a change of 23%, against a bar of 9% and 39% for predicting no change", "least_change_taken_as_resolved": "26%"}, "mean bond length": {"bar": "missed, with an error in a change of 2.7% among films, against a bar of 2% and 22% for predicting no change", "least_change_taken_as_resolved": "4%"}, "mean coordination number": {"bar": "missed, with an error in a change of 13% (15% among films), against a bar of 10% and 69% for predicting no change", "least_change_taken_as_resolved": "17%"}}}, "atoms_in_the_cell": {"Ga": 16, "Ge": 21, "O": 66}, "density_g_per_cm3": 4.416, "youngs_modulus_gpa": 57.774, "mean_coordination": 4.243, "mean_bond_length_angstrom": 1.82, "formation_energy_ev_per_atom": -1.791, "bulk_modulus_gpa": 41.889, "shear_modulus_gpa": 22.743, "failures": [], "structure_from_the_learned_potential": {"cubic_cell_side_angstrom": 11.277, "positions_angstrom": {"Ga": [[5.973, 2.734, 0.002], [2.788, 7.496, 6.244], [0.105, 7.375, 2.143], [11.153, 9.318, 0.118], [0.709, 10.784, 2.627], [3.275, 6.372, 3.045], [2.108, 7.998, 9.104], [8.529, 9.408, 6.459], [7.688, 10.065, 9.708], [2.727, 8.891, 1.035], [0.004, 3.341, 8.192], [8.269, 4.709, 1.199], [8.184, 0.95, 7.53], [2.043, 1.332, 7.868], [10.862, 7.81, 7.128], [5.423, 4.478, 3.173]], "Ge": [[8.641, 11.051, 1.347], [5.26, 1.852, 8.108], [8.614, 7.366, 0.364], [6.438, 3.755, 5.975], [7.583, 6.507, 6.928], [7.244, 2.07, 2.622], [2.414, 3.244, 1.669], [4.984, 5.659, 10.647], [0.386, 0.729, 10.271], [10.872, 3.597, 2.886], [3.61, 9.586, 3.879], [2.874, 0.476, 0.33], [2.813, 4.971, 8.351], [6.773, 10.643, 3.826], [11.13, 11.098, 5.77], [9.586, 2.608, 5.613], [2.102, 5.788, 0.038], [0.451, 6.071, 4.725], [5.514, 8.143, 8.895], [8.903, 1.942, 10.52], [9.617, 5.802, 9.137]], "O": [[5.365, 1.863, 9.852], [1.576, 6.339, 1.652], [9.635, 0.882, 6.196], [1.183, 0.21, 0.859], [7.148, 1.082, 4.057], [0.591, 4.516, 3.995], [10.393, 7.631, 0.616], [6.861, 5.458, 5.746], [3.425, 1.944, 1.073], [6.416, 0.776, 7.399], [5.949, 9.686, 9.501], [5.523, 3.319, 4.579], [7.858, 6.497, 1.641], [3.762, 10.297, 0.509], [2.126, 6.707, 4.548], [8.877, 7.599, 6.449], [8.357, 8.936, 10.99], [8.714, 5.896, 10.653], [10.344, 7.367, 8.854], [1.905, 3.509, 8.089], [5.032, 6.189, 3.36], [0.958, 9.03, 1.824], [3.698, 6.543, 0.239], [5.678, 4.514, 0.457], [3.434, 4.329, 2.594], [1.82, 6.087, 9.539], [10.8, 3.443, 6.458], [10.923, 11.154, 4.053], [0.306, 1.548, 8.622], [8.736, 1.46, 1.852], [0.031, 6.196, 6.371], [7.957, 2.823, 6.211], [7.23, 3.87, 2.614], [8.326, 5.378, 8.027], [5.582, 3.487, 7.462], [1.327, 0.352, 6.438], [7.896, 3.217, 11.192], [10.45, 9.541, 6.338], [2.402, 10.724, 3.389], [4.159, 4.689, 9.437], [3.201, 5.851, 6.942], [10.216, 10.369, 1.435], [8.454, 10.39, 8.053], [3.76, 1.27, 7.505], [6.047, 6.888, 10.056], [10.05, 4.497, 1.674], [1.447, 8.229, 7.424], [5.971, 1.718, 1.504], [8.837, 2.065, 8.806], [10.658, 4.464, 9.423], [2.203, 0.793, 9.961], [3.471, 8.26, 2.598], [8.166, 0.257, 10.88], [9.678, 2.782, 3.899], [5.082, 10.456, 3.602], [10.712, 7.108, 3.749], [1.964, 4.071, 0.148], [0.92, 2.574, 2.311], [11.022, 10.412, 9.949], [7.425, 9.769, 5.136], [7.479, 10.151, 2.261], [3.833, 8.04, 8.542], [1.651, 8.466, 10.795], [3.666, 8.846, 5.444], [6.453, 7.745, 7.461], [10.543, 1.831, 11.095]]}}, "structure_relaxed_by_dft": {"cubic_cell_side_angstrom": 11.161, "positions_angstrom": {"Ga": [[5.828, 2.655, 0.099], [2.804, 7.429, 6.199], [0.073, 7.347, 2.237], [11.007, 9.145, 0.084], [0.706, 10.781, 2.499], [3.217, 6.309, 3.026], [2.033, 7.906, 8.981], [8.463, 9.32, 6.349], [7.574, 10.024, 9.545], [2.722, 8.806, 1.026], [11.061, 3.243, 8.151], [8.139, 4.702, 1.173], [8.176, 0.993, 7.461], [2.04, 1.354, 7.712], [10.729, 7.716, 7.057], [5.351, 4.426, 3.149]], "Ge": [[8.549, 10.951, 1.264], [5.188, 1.792, 8.104], [8.426, 7.351, 0.423], [6.348, 3.671, 5.94], [7.519, 6.408, 6.86], [7.262, 2.07, 2.671], [2.386, 3.212, 1.62], [4.902, 5.6, 10.601], [0.43, 0.664, 10.127], [10.751, 3.552, 2.794], [3.568, 9.552, 3.844], [2.984, 0.501, 0.168], [2.783, 4.868, 8.261], [6.715, 10.516, 3.773], [11.062, 10.983, 5.627], [9.49, 2.579, 5.521], [1.985, 5.818, 0.042], [0.43, 5.953, 4.749], [5.434, 8.058, 8.803], [8.854, 2.003, 10.418], [9.524, 5.753, 9.111]], "O": [[5.116, 1.776, 9.863], [1.518, 6.275, 1.716], [9.572, 0.859, 6.096], [1.278, 0.24, 0.734], [7.218, 1.03, 4.079], [0.589, 4.436, 3.934], [10.212, 7.543, 0.708], [6.825, 5.354, 5.665], [3.467, 1.986, 0.958], [6.416, 0.695, 7.57], [5.834, 9.619, 9.393], [5.45, 3.214, 4.539], [7.66, 6.47, 1.688], [3.78, 10.152, 0.387], [2.073, 6.658, 4.529], [8.818, 7.5, 6.392], [8.26, 8.921, 10.879], [8.558, 5.873, 10.59], [10.259, 7.324, 8.834], [1.852, 3.411, 8.008], [4.972, 6.14, 3.396], [0.947, 8.97, 1.816], [3.618, 6.515, 0.273], [5.573, 4.457, 0.558], [3.39, 4.274, 2.591], [1.78, 6.0, 9.389], [10.687, 3.424, 6.38], [10.783, 11.123, 3.922], [0.271, 1.443, 8.468], [8.7, 1.476, 1.785], [0.044, 6.046, 6.413], [7.866, 2.727, 6.177], [7.179, 3.862, 2.639], [8.255, 5.294, 7.98], [5.561, 3.431, 7.473], [1.382, 0.354, 6.274], [7.752, 3.214, 11.058], [10.374, 9.425, 6.168], [2.374, 10.693, 3.324], [4.121, 4.614, 9.376], [3.193, 5.739, 6.844], [10.157, 10.341, 1.326], [8.467, 10.282, 7.952], [3.765, 1.251, 7.32], [5.966, 6.838, 10.004], [9.946, 4.47, 1.583], [1.41, 8.187, 7.303], [5.953, 1.648, 1.604], [8.864, 2.165, 8.69], [10.551, 4.403, 9.423], [2.249, 0.777, 9.718], [3.453, 8.201, 2.595], [8.058, 0.328, 10.706], [9.499, 2.808, 3.812], [5.023, 10.444, 3.519], [10.532, 7.018, 3.828], [1.885, 4.081, 0.147], [0.907, 2.479, 2.269], [11.003, 10.209, 9.771], [7.262, 9.565, 5.082], [7.444, 10.013, 2.219], [3.762, 7.943, 8.397], [1.612, 8.208, 10.728], [3.652, 8.814, 5.409], [6.394, 7.65, 7.388], [10.497, 1.801, 10.968]]}}, "run_times": ["melt and quench on the learned potential PET-MAD-S 1.6 (with VASP's single points, to correct its pressure), 6 runs (100 to 103 atoms): 2,018 to 3,803 s each on 16 vCPUs (AMD EPYC).", "r²SCAN+rVV10 relaxation in VASP, 6 runs (100 to 103 atoms): 645 to 1,723 s each on 16 vCPUs (AMD EPYC, Intel Xeon).", "r²SCAN response to a field in VASP, 4 runs (100 to 103 atoms): 2,214 to 3,239 s each on 16 vCPUs (AMD EPYC, Intel Xeon).", "r²SCAN+rVV10 force constants in VASP, 4 runs (100 to 103 atoms): 1,206 to 1,674 s each on 16 vCPUs (AMD EPYC, Intel Xeon).", "r²SCAN+rVV10 elastic constants in VASP, 5 runs (100 to 103 atoms): 1,847 to 3,356 s each on 16 vCPUs (AMD EPYC, Intel Xeon).", "HSE06 levels in VASP, 4 runs (100 to 103 atoms): 339 to 414 s each on 16 vCPUs (AMD EPYC, Intel Xeon).", "r²SCAN optical spectrum in VASP, 4 runs (100 to 103 atoms): 1,525 to 2,446 s each on 16 vCPUs (AMD EPYC, Intel Xeon).", "r²SCAN response to a field in VASP (again, by damped steps, as the Born charges had missed their sum rule), 2 runs (100 to 103 atoms): 3,160 to 5,196 s each on 16 vCPUs (AMD EPYC, Intel Xeon).", "r²SCAN+rVV10 elastic constants in VASP, with no result: 3,745 s on 16 vCPUs (AMD EPYC)."]}